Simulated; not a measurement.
{"formula": "NaTl3Mn2Cl9", "space_group": "P-3m1", "property": "magnetic ground state among collinear orders", "method": {"name": "r²SCAN+U+rVV10 (U = 1.7 eV on Mn)", "program": "dft", "known_error": "On oxides and halides with a U in our tests, it told rightly whether a magnet has a net moment or is an antiferromagnet in 158 of 184, missed measured ordered moments by 0.3 μB on average, and gave an order to 10 of 11 that really have none. Its competing phases and elements may have used any of our builds. Put on one zero, their energies agreed within 0.13 meV per atom in nine of ten, but about one magnetic run in fifty ended in another state."}, "notes": ["The moments are spins alone, and a site's is that within a sphere whose radius is about 0.4 of its atom's shortest bond.", "The values with spin–orbit coupling rest on a further run, with no atom moved and the spins started along c. All the others leave it out.", "The polarisation is averaged over about 0.1 eV."], "caution": "Some of these results are doubtful; see the notes after them.", "values": {"magnetic_order": "ferromagnetic", "kind_of_order_is_decided_in_this_method": false, "net_moment_μB_per_formula_unit": 9.0, "magnetisation_T": 0.28, "site_moments_μB": {"Mn": 4.15}, "spin_polarisation_at_fermi_level_percent": 100, "whole_band_gap_of_the_insulating_spin_eV": 4.31, "with_spin_orbit": {"sizes_of_spin_moments_μB": {"Mn": 4.15}, "net_spin_moment_μB_per_formula_unit": 9.0}, "without_it_on_the_same_k_points": {"sizes_of_spin_moments_μB": {"Mn": 4.15}, "net_spin_moment_μB_per_formula_unit": 9.0}, "list_of_orders": [{"order": "parallel spins", "energy_meV_per_magnetic_atom": 0}, {"order": "spins opposed in none of the Mn–Mn pairs at 4.97 Å and all at 7.12 Å", "energy_meV_per_magnetic_atom": 3.2}, {"order": "spins opposed in 1/6 of the Mn–Mn pairs at 4.97 Å and 1/3 at 7.12 Å", "energy_meV_per_magnetic_atom": 32}, {"order": "spins opposed in 1/3 of the Mn–Mn pairs at 4.97 Å and 1/3 at 7.12 Å", "energy_meV_per_magnetic_atom": 65}, {"order": "spins opposed in all of the Mn–Mn pairs at 4.97 Å and none at 7.12 Å", "energy_meV_per_magnetic_atom": 228}]}, "structure": {"cell": {"a": 7.043, "c": 8.706}, "sites": [["Na", "1a", 0, 0, 0], ["Tl", "1b", 0, 0, 0.5], ["Tl", "2d", "1/3", "2/3", 0.1461], ["Mn", "2d", "1/3", "2/3", 0.6646], ["Cl", "3f", 0.5, 0, 0.5], ["Cl", "6i", 0.1718, 0.8282, 0.8195]], "relaxed_in": "r²SCAN+U+rVV10 (U = 1.7 eV on Mn)", "starting_structure": "a calculated one from the Alexandria database"}, "ground_state": {"method": "r²SCAN+U+rVV10", "program": "dft", "energy_above_hull_meV_per_atom": 42}, "notes_on_the_results": {"notes": ["By their coarse meshes of k-points, the list's energies can be several meV off.", "The magnetic order is undecided, since the lowest states are too close to rank with confidence. One of them has opposed spins and no net moment, and the values are for another. The pairs that Cl bridges at over 140° are Mn–Cl–Mn at 4.97 Å (180°).", "This is the lowest state found from nine collinear starts. The list's distances and energies, per Mn, are from rougher runs with fewer k-points, on the structure relaxed from parallel spins. With the full k-points, and relaxed only where that promised a gain, the best other state lies 3.4 meV per Mn higher. The list leaves out further states, from +69 up.", "The Mn ions lie on a symmetry axis and, by a rough count from the net moment, may have their d level partly filled, and no run started from a Jahn–Teller distortion that alternates from ion to ion. So r²SCAN+U+rVV10 could have missed a gap that needs such a distortion, or an order of the orbitals or charges.", "The electrons with a U may settle in several states, and this is the lowest that a search found in this cell.", "The ground state's Fermi level lies about 0.2 eV below a gap of about 3.1 eV, with 1 hole between them for every 15 atoms. It is a half-metal, with its gap in the minority spin.", "The crystal comes out as a metal with its U, which suits insulators: a U favours moments, and an order of charges or orbitals that would open a gap can be missed."]}}